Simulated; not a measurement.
{"formula": "Ce2Te7O17Br2", "space_group": "P2/c", "property": "band gap", "method": {"name": "HSE06, without phonons or spin–orbit coupling, but for the values that name the coupling", "program": "dft", "known_error": "In our three tests on gaps that end in an empty f level, HSE06 without spin–orbit coupling lay 0 to 1.1 eV above the measured optical gap."}, "notes": ["The change that spin–orbit coupling makes to the gap is from HSE06 made self-consistent with it.", "HSE06's band edges weren't searched for again with the coupling, so its gap with that may really be narrower.", "Coordinates of k are in the reciprocal axes of the conventional cell."], "caution": "The crystal's structure or ground state is in some doubt; see the notes after the results.", "values": {"band_gap_eV": 2.41, "gap_type": "direct", "valence_top_at": "zone-boundary point k = (0, 0.5, 0)", "conduction_bottom_at": "zone-boundary point k = (0, 0.5, 0)", "least_direct_gap_eV": 2.41, "band_gap_with_spin_orbit_eV": 2.23, "least_direct_gap_with_spin_orbit_eV": 2.23}, "structure": {"cell": {"a": 9.821, "b": 5.434, "c": 20.359, "beta": 110.78}, "sites": [["Ce", "4g", 0.0047, 0.1352, 0.4086], ["Te", "2e", 0, 0.4393, 0.25], ["Te", "4g", 0.2641, 0.3261, 0.579], ["Te", "4g", 0.2852, 0.3969, 0.909], ["Te", "4g", 0.326, 0.018, 0.7552], ["Br", "4g", 0.4708, 0.1673, 0.0807], ["O", "2f", 0.5, 0.8095, 0.25], ["O", "4g", 0.098, 0.2083, 0.2142], ["O", "4g", 0.1159, 0.9016, 0.0325], ["O", "4g", 0.1377, 0.4309, 0.0882], ["O", "4g", 0.1391, 0.1658, 0.8993], ["O", "4g", 0.1576, 0.3636, 0.349], ["O", "4g", 0.2137, 0.1259, 0.6631], ["O", "4g", 0.2219, 0.4076, 0.4766], ["O", "4g", 0.2749, 0.277, 0.8013]], "relaxed_in": "r²SCAN", "starting_structure": "a measured one from the Crystallography Open Database"}, "ground_state": {"method": "r²SCAN", "program": "dft", "energy_above_hull_meV_per_atom": 0, "band_gap_eV": 1.27, "band_gap_with_spin_orbit_eV": 1.11, "magnetic_order": "none"}, "notes_on_the_results": {"notes": ["The conduction bands are as low at the zone-boundary point k = (0.5, 0.5, 0), to within 0.01 eV.", "The remaining notes are on the crystal's structure and ground state.", "The ground state's band edges weren't searched for again with spin–orbit coupling, so its gap with that may be too wide."]}, "run_times": {"this_property": ["HSE06 single point with band energies, 2 runs (56 atoms, 6 k-points): 5.5 min (bands at 2 k-points) and 10 min (bands at 6 k-points) on 32 vCPUs (Intel Xeon).", "HSE06+SOC single point with band energies (56 atoms, 6 k-points, bands at 2 k-points): 2.8 h on 16 vCPUs (Intel Xeon).", "Together these used 53 vCPU-hours."]}}